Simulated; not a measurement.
{"formula": "Ca4Sn2N", "space_group": "I4_1/amd", "property": "Mössbauer parameters", "of": {"nucleus": "119Sn"}, "method": {"name": "r²SCAN", "program": "dft", "known_error": "In our tests its isomer shifts missed 27 measured ones by 0.12 mm/s on average, and its splittings were typically a quarter off, and too large for tin(II)."}, "notes": ["The parameters are for atoms at rest. Velocities are for the γ ray of 23.87 keV. The splitting has the sign of eQVzz, for the excited level's tabulated quadrupole moment Q of −132 mb (Stone, IAEA, INDC(NDS)-0833, 2021).", "The isomer shift is against CaSnO₃ or SnO₂, from the density at the nucleus by a straight line that is fitted to the measured shifts of 27 sites. How well it ranks similar crystals hasn't been tested.", "Spin–orbit coupling is left out, which can move the gradients at and beside Sn. In our tests it moved some heavy elements' by next to nothing, and Bi's in Bi₂Se₃ by over half."], "values": {"sites": {"Sn": {"isomer_shift_mm_per_s": 2.02, "quadrupole_splitting_mm_per_s": 2.01, "Vzz_1e21_V_per_m2": -24.2, "asymmetry": 0.1, "Vzz_axis": "at right angles to c"}}}, "structure": {"origin_choice": 2, "cell": {"a": 4.874, "c": 28.936}, "sites": [["Ca", "8e", 0, 0.25, 0.1226], ["Ca", "8e", 0, 0.25, 0.7931], ["Sn", "8e", 0, 0.25, 0.2894], ["N", "4a", 0, 0.75, 0.125]], "relaxed_in": "r²SCAN", "starting_structure": "a calculated one, made by putting other elements into a structure from the Materials Project or the Crystallography Open Database and relaxing it with the learned potential PET-OMat"}, "ground_state": {"method": "r²SCAN", "program": "dft", "energy_above_hull_meV_per_atom": 68, "magnetic_order": "none"}, "notes_on_the_results": {"notes": ["By Löwdin's projections, Sn's valence shell holds 1.47 s and 3.17 p electrons, of which the p orbital along the axis of Vzz holds 1.28 electrons, and the two across it 0.94 each on average. These counts move charge from anions to cations, so they compare only between sites with like neighbours, and to about 0.03 electron. In our tests such counts followed large changes of a gradient, but not always those of about 10%. In a few test crystals an s electron was worth about +3.6 mm/s of shift, and a p electron −0.4."]}, "run_times": {"this_property": ["r²SCAN single point with electric field gradients (14 atoms, 675 k-points): 13 s on 16 vCPUs (AMD EPYC).", "r²SCAN single point with electric field gradients (14 atoms, 256 k-points): 26 s on 4 vCPUs (AMD EPYC).", "r²SCAN single point (14 atoms, 256 k-points): 38 s on 4 vCPUs (AMD EPYC).", "Together these used 7.7 vCPU-minutes."]}}